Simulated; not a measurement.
{"property": "core-level binding energies and their shifts (XPS)", "surface": "bare Ta(110)", "species": "Si2Cl6 (hexachlorodisilane), after a reaction on the surface. It is split into ClSi (bonded to the surface's Ta), 5 × Cl (bonded to the surface's Ta) and Si (bonded to the surface's Ta). Within the adsorbate 1 Si–Si and 5 Si–Cl bonds opened.", "structure_from": "r²SCAN+rVV10 in our DFT code relaxed it, after a search with a learned potential. That search was for the whole adsorbate and met this product on the way, so other products may lie lower, and the barrier to it wasn't calculated. In that functional it lies at -11.67 eV from the clean slab and the free adsorbate.", "series": ["Core levels of the products of the adsorption of Si2Cl6 on the close-packed faces of bare metals, changing the metal"], "slab": "The slab was cut from the bulk crystal, with 4 atomic layers. The lowest 2 are held at the bulk's places. Here its cell has 64 Ta, 2 Si and 6 Cl in all, on 1.23 nm², which makes 0.81 of the added species per nm².", "definition": "A binding energy is the energy that takes one electron out of that atom's core shell, with the other electrons relaxed and the nuclei held, as in the main line of an X-ray photoelectron spectrum (XPS). It counts from the Fermi level. For a shift from a gas, the clean face's work function is added. A shift is this line less the other, so that a positive one is a higher binding energy. Its initial-state part is the change in the depth of the shell's Kohn–Sham level without a hole, and its final-state part is the rest, which is negative where the hole is better screened. Satellites, multiplets and vibrations are left out.", "method": "Plane-wave PAW DFT in VASP 6.6.1, in r²SCAN, RPBE and PBEsol, all on that one structure, with a cutoff of 450 eV, real-space projectors, Gaussian smearing of 0.15 eV, a shifted 3×3 mesh, and the Coulomb kernel cut off across the vacuum. The PAW files are Ta_pv, Si_GW and Cl_GW. Each energy is the difference of two self-consistent total energies, with and without the hole (ΔSCF). The hole is spherical and has no spin, and the rest of the core is frozen. The runs have no spin. The electron goes to the Fermi level. Our own classical correction, for a charge and its mirror image with the calculated dipole, takes out the repulsion of the hole's periodic images. Charges are Bader's, from critic2, and count the hole's own. They're only a rough guide to a shift, since a hole makes its atom's basin swell, and the border between two atoms of one element moves easily. So a species' gain of Bader electrons overstates what the hole draws from the slab, most of all where its atom is bonded to the surface. A bond here is a distance within about 0.4 Å of the sum of two covalent radii.", "scale": "The calculation gives only differences, so each functional is made to match one measured line of each element, which no shift depends on: Si 2p3/2 at 107.1 eV in SiH4 gas (our estimate from the 107.3 eV that Ozaki et al., 2016 give for Si 2p, which we take for the doublet's centre); Cl 2p3/2 at 207.39 eV in HCl gas (as given by Beach, 1985); Ta 4f7/2 at 21.6 eV from the Fermi level in tantalum (as given by the X-Ray Data Booklet).", "known_errors": "Our lab check was on faces of metals, clean and with atoms or small molecules. r²SCAN missed 19 measured shifts of the substrate's own top atoms by 0.07 eV on average, or 20% of their mean size (RPBE by 0.06 eV and PBEsol by 0.06 eV), and by 0.1 at most, and had the right sign in 15 of the 15 of 0.2 eV or more. It missed 34 binding energies by 0.20 eV on average, or 0.05% (RPBE by 0.26 eV and PBEsol by 0.27 eV), and by 0.7 at most. In a change of those from one species or surface to another it missed by 0.29 eV, or 23% of the changes' mean size. That met our own marks. It had no case like this one, with such a species on this sort of substrate, so these values' errors may be larger. On the molecules by which we chose the PAW files, r²SCAN's shifts differed on average from those of all-electron PySCF, whose whole core relaxes, by 0.18 eV for Si (7%; 6 molecules; 0.11 eV in the final-state part alone), 0.09 eV for Cl (3%; 7 molecules; 0.03 eV in the final-state part alone) and 0.19 eV for Ta (6%; 3 molecules; 0.07 eV in the final-state part alone). In tests on Al, Cu or Ru, a line moved by 0.02 eV on average and 0.07 at most with the holes twice as far apart, at the same coverage (6 holes, in PBEsol); by 0.01 eV on average and 0.02 at most with a finer k-mesh (6 holes, in PBEsol); by 0.04 eV on average and 0.14 at most with a cutoff of 600 eV and exact projectors (6 holes, in r²SCAN). At the top of a tall species the holes' distance moved one by 0.11 eV. No thicker slab of a metal was tested. No shift of a surface species from a free molecule was checked against measurements, and such a one also has the error of the face's vacuum level. The lines are for this coverage, and include the field of the species in the other cells. In three PBEsol tests outside metals, a quarter of the coverage moved a line by 0.14 to 0.37 eV, or 14 to 27% of the species' change to the vacuum level. A line also depends on its structure: bonds 0.02 Å shorter moved one molecule's Hf 4f by 0.22 eV.", "not_calculated": "The lines of 2 further sorts of atom in or beside the species.", "substrate": {"about": "Its own lines are of a hole in a supercell of 64 atoms of the bulk crystal, at the slab's calculated lattice. The scales' crystals have lattices of their own, so even a pure metal's line can differ a little from the one that sets its scale.", "binding_energy_eV": {"Ta 4f7/2": {"r²SCAN": 21.57, "RPBE": 21.57, "PBEsol": 21.57}}, "clean_face's_work_function_eV": {"r²SCAN": 4.89, "RPBE": 4.66, "PBEsol": 4.88}, "work_function_with_the_species_in_r²SCAN_eV": 4.78}, "lines": [{"line": "Si 2p3/2", "atom": "Si1", "which_is": "Si, bonded to 4 Ta of the surface", "atoms_like_it_with_itself": 1, "bond_lengths_ang": {"surface Ta": [2.44, 2.49, 2.73, 2.77]}, "height_over_the_clean_face's_outermost_heavy_atom_ang": 1.7, "binding_energy_eV": {"r²SCAN": 97.73, "RPBE": 97.92, "PBEsol": 98.12}, "shifts": [{"from": "free Si2Cl6's Si bonded to 3 Cl and Si", "eV": {"r²SCAN": -6.57, "RPBE": -6.38, "PBEsol": -6.04}, "initial-state_part_in_r²SCAN_eV": -3.06, "final-state_part_in_r²SCAN_eV": -3.51}], "in_r²SCAN": {"bader_charge_without_and_with_the_hole_e": [-0.61, -1.02], "species'_gain_of_bader_electrons_with_the_hole": 1.35, "correction_for_the_hole's_images_already_included_eV": 0.0}}, {"line": "Cl 2p3/2", "atom": "Cl2", "which_is": "Cl, bonded to 3 Ta of the surface", "atoms_like_it_with_itself": 5, "bond_lengths_ang": {"surface Ta": [2.52, 2.53, 2.68]}, "height_over_the_clean_face's_outermost_heavy_atom_ang": 1.9, "binding_energy_eV": {"r²SCAN": 199.51, "RPBE": 199.54, "PBEsol": 199.57}, "shifts": [{"from": "free Si2Cl6's Cl bonded to Si", "eV": {"r²SCAN": -2.06, "RPBE": -2.13, "PBEsol": -1.97}, "initial-state_part_in_r²SCAN_eV": 0.8, "final-state_part_in_r²SCAN_eV": -2.86}], "in_r²SCAN": {"bader_charge_without_and_with_the_hole_e": [-0.7, -0.14], "species'_gain_of_bader_electrons_with_the_hole": 0.55, "range_of_the_like_atoms'_initial-state_shifts_from_this_one_eV": [-0.05, 0.07], "correction_for_the_hole's_images_already_included_eV": 0.0}}, {"line": "Si 2p3/2", "atom": "Si3", "which_is": "Si in ClSi, bonded to Cl, and to 4 Ta of the surface", "atoms_like_it_with_itself": 1, "bond_lengths_ang": {"Cl": [2.07], "surface Ta": [2.49, 2.51, 2.77, 2.84]}, "height_over_the_clean_face's_outermost_heavy_atom_ang": 1.8, "binding_energy_eV": {"r²SCAN": 98.87, "RPBE": 98.99, "PBEsol": 99.13}, "shifts": [{"from": "free Si2Cl6's Si bonded to 3 Cl and Si", "eV": {"r²SCAN": -5.42, "RPBE": -5.3, "PBEsol": -5.04}, "initial-state_part_in_r²SCAN_eV": -2.26, "final-state_part_in_r²SCAN_eV": -3.16}], "in_r²SCAN": {"bader_charge_without_and_with_the_hole_e": [0.1, -0.41], "species'_gain_of_bader_electrons_with_the_hole": 1.25, "correction_for_the_hole's_images_already_included_eV": 0.0}}, {"line": "Cl 2p3/2", "atom": "Cl4", "which_is": "Cl in ClSi, bonded to Si", "atoms_like_it_with_itself": 1, "bond_lengths_ang": {"Si": [2.07]}, "height_over_the_clean_face's_outermost_heavy_atom_ang": 3.8, "binding_energy_eV": {"r²SCAN": 198.76, "RPBE": 198.79, "PBEsol": 198.81}, "shifts": [{"from": "free Si2Cl6's Cl bonded to Si", "eV": {"r²SCAN": -2.81, "RPBE": -2.88, "PBEsol": -2.73}, "initial-state_part_in_r²SCAN_eV": -0.52, "final-state_part_in_r²SCAN_eV": -2.29}], "in_r²SCAN": {"bader_charge_without_and_with_the_hole_e": [-0.77, -0.09], "species'_gain_of_bader_electrons_with_the_hole": 0.9, "correction_for_the_hole's_images_already_included_eV": -0.05}}, {"line": "Ta 4f7/2", "atom": "Ta5", "which_is": "surface Ta bonded to 10 Ta, and to 2 Cl and Si of the species", "atoms_like_it_with_itself": 3, "bond_lengths_ang": {"Ta": "2.84 to 3.40", "species Cl": [2.58, 2.64], "species Si": [2.84]}, "height_over_the_clean_face's_outermost_heavy_atom_ang": 0.2, "binding_energy_eV": {"r²SCAN": 22.42, "RPBE": 22.38, "PBEsol": 22.37}, "shifts": [{"from": "the substrate's own line", "eV": {"r²SCAN": 0.85, "RPBE": 0.81, "PBEsol": 0.8}, "initial-state_part_in_r²SCAN_eV": 0.92, "final-state_part_in_r²SCAN_eV": -0.07}], "in_r²SCAN": {"bader_charge_without_and_with_the_hole_e": [0.48, -0.23], "correction_for_the_hole's_images_already_included_eV": 0.0}}, {"line": "Ta 4f7/2", "atom": "Ta6", "which_is": "surface Ta bonded to 10 Ta, and to Cl and Si of the species", "atoms_like_it_with_itself": 1, "bond_lengths_ang": {"Ta": "2.80 to 3.35", "species Cl": [2.59], "species Si": [2.77]}, "height_over_the_clean_face's_outermost_heavy_atom_ang": 0.1, "binding_energy_eV": {"r²SCAN": 22.16, "RPBE": 22.13, "PBEsol": 22.13}, "shifts": [{"from": "the substrate's own line", "eV": {"r²SCAN": 0.59, "RPBE": 0.56, "PBEsol": 0.56}, "initial-state_part_in_r²SCAN_eV": 0.65, "final-state_part_in_r²SCAN_eV": -0.06}], "in_r²SCAN": {"bader_charge_without_and_with_the_hole_e": [0.33, -0.4], "correction_for_the_hole's_images_already_included_eV": 0.0}}, {"line": "Ta 4f7/2", "atom": "Ta7", "which_is": "surface Ta bonded to 10 Ta, and to 2 Si of the species", "atoms_like_it_with_itself": 1, "bond_lengths_ang": {"Ta": "2.72 to 3.46", "species Si": [2.44, 2.49]}, "height_over_the_clean_face's_outermost_heavy_atom_ang": -0.1, "binding_energy_eV": {"r²SCAN": 21.45, "RPBE": 21.44, "PBEsol": 21.43}, "shifts": [{"from": "the substrate's own line", "eV": {"r²SCAN": -0.12, "RPBE": -0.12, "PBEsol": -0.13}, "initial-state_part_in_r²SCAN_eV": -0.21, "final-state_part_in_r²SCAN_eV": 0.09}], "in_r²SCAN": {"bader_charge_without_and_with_the_hole_e": [0.2, -0.68], "correction_for_the_hole's_images_already_included_eV": 0.0}}, {"line": "Ta 4f7/2", "atom": "Ta8", "which_is": "surface Ta bonded to 10 Ta, and to 2 Cl of the species", "atoms_like_it_with_itself": 1, "bond_lengths_ang": {"Ta": "2.83 to 3.34", "species Cl": [2.53, 2.54]}, "height_over_the_clean_face's_outermost_heavy_atom_ang": 0.1, "binding_energy_eV": {"r²SCAN": 22.2, "RPBE": 22.16, "PBEsol": 22.16}, "shifts": [{"from": "the substrate's own line", "eV": {"r²SCAN": 0.64, "RPBE": 0.59, "PBEsol": 0.59}, "initial-state_part_in_r²SCAN_eV": 0.72, "final-state_part_in_r²SCAN_eV": -0.08}], "in_r²SCAN": {"bader_charge_without_and_with_the_hole_e": [0.38, -0.31], "correction_for_the_hole's_images_already_included_eV": 0.0}}], "agreement_of_the_functionals": {"shifts_whose_sign_they_agree_on": 8, "shifts_whose_sign_they_disagree_on": 0, "their_mean_span": "0.17 eV, or 7% of the shifts' mean size"}, "clean_face's_top_atoms'_binding_energies_in_r²SCAN_eV": ["Ta bonded to 10 Ta, 0.0 Å deep: 21.91", "Ta bonded to 14 Ta, 2.2 Å deep: 21.58"], "structure": {"about": "In Å, with z along the outward normal. The atoms with lines are numbered, and the rest of the species and the slab's nearest atoms follow.", "cell_ang": [[11.41, 0.0, 0.0], [-3.803, 10.757, 0.0], [0.0, 0.0, 21.0]], "atoms": ["Si1 0.00 0.00 0.00", "Cl2 3.66 -0.30 0.26", "Si3 -1.98 -2.62 0.08", "Cl4 -1.96 -2.63 2.15", "Ta5 -0.06 -4.01 -1.49", "Ta6 -3.84 -1.38 -1.55", "Ta7 -0.97 -1.34 -1.79", "Ta8 0.91 -6.72 -1.61", "Cl 1.65 -3.25 0.29", "Cl 2.38 -7.48 0.31", "Cl -3.66 0.46 0.27", "Cl -0.58 -5.90 0.28", "Ta 1.03 1.48 -1.71", "Ta 2.95 -4.07 -1.68", "Ta -4.84 1.41 -1.71", "Ta -1.98 -6.77 -1.60", "Ta 3.81 -6.67 -1.60", "Ta -2.98 -4.12 -1.67", "Ta 4.77 -1.42 -1.70", "Ta 3.84 1.41 -1.59", "Ta 1.88 -1.33 -1.47", "Ta -1.92 1.37 -1.46", "Ta -1.94 -2.71 -3.93", "Ta 0.01 0.04 -3.94", "Ta -0.02 -8.04 -3.93", "Ta 1.89 -5.38 -3.91", "Ta -4.77 -2.68 -3.91", "Ta -2.88 0.02 -3.86", "Ta -0.96 -5.36 -3.87", "Ta 0.94 -2.69 -3.86", "Ta 2.83 -8.06 -3.85", "Ta -5.73 -4.04 -1.67", "Ta -5.73 0.01 -3.93"]}, "run_times": ["the ground state of a slab in VASP, in PBEsol and then RPBE and then r²SCAN (72 atoms): 2,154 s on 16 vCPUs (AMD EPYC).", "a core hole of a slab in VASP, in PBEsol and then RPBE and then r²SCAN, 8 runs (72 atoms): 1,581 to 3,050 s each on 16 vCPUs (AMD EPYC, Intel Xeon)."]}